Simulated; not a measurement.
{"formula": "CdFe2I2Br6", "space_group": "P-3", "property": "magnetocrystalline anisotropy and orbital moments", "method": {"name": "r²SCAN with spin–orbit coupling, in the projected form, by second variation", "program": "dft", "known_error": "On insulators with first-row d³ or high-spin d⁵ ions in our tests, it missed the measured anisotropy by up to 0.35 meV per magnetic atom. On eight of those in the DFT code, second variation missed by up to 0.13 meV, which was half of that crystal's measured value, and gave the wrong sign for one with a tiny anisotropy. r²SCAN has no unique form for spins that can tilt. On 60 random magnets with small cells, in the DFT code but with older PAW data and coarser k-meshes, the spin–orbit part in its multicollinear form, which we trust less, differed from the projected form's by a median of 21%, and had the other sign for 6. In the projected form, second variation came within 10% of self-consistent runs for 56 of the 58 of those that had both."}, "notes": ["These values belong to the calculated collinear order, which may well not be the real one, and another order would have others.", "None of the insulators with first-row d³ or high-spin d⁵ ions that we set against measurement had a measured anisotropy over 0.3 meV per magnetic atom. Where the calculated one was larger, PBE and r²SCAN have differed by as much as a factor of two or three.", "The anisotropy is for 0 K, and includes the dipolar energy. We haven't tested the orbital moments against measurements.", "The remaining notes are on the crystal's structure and ground state.", "In our tests on five chlorides and bromides, the gap in r²SCAN with a U was up to 1.5 eV too narrow.", "r²SCAN+U+rVV10 can choose the wrong magnetic order, or give one to a crystal that really has none."], "values": {"anisotropy_constant_MJ_per_m3": -3.07, "anisotropy_energy_meV_per_magnetic_atom": -3.7, "easy_plane_at_right_angles_to": "c", "direction_is_clear_of_the_known_error": true, "orbital_moments_μB": {"spins along c": {"Fe": 0.005, "I": 0.062, "Br": 0.011}, "spins along a": {"Fe": 0.124, "I": 0.051, "Br": 0.009}}}, "structure": {"cell": {"a": 6.735, "c": 9.867}, "sites": [["Cd", "1a", 0, 0, 0], ["Fe", "2d", "1/3", "2/3", 0.2372], ["I", "2d", "1/3", "2/3", 0.4885], ["Br", "6g", -0.0093, 0.3311, 0.1636]], "relaxed_in": "r²SCAN+U+rVV10 (U = 2.5 eV on Fe)", "starting_structure": "a calculated one from the Alexandria database"}, "ground_state": {"method": "r²SCAN+U+rVV10", "program": "dft", "energy_above_hull_meV_per_atom": 150, "magnetic_order": "antiferromagnetic"}, "notes_on_the_results": {"notes": ["In the calculated order, spins are opposed in all of the Fe–Fe pairs at 6.09 Å and in all at 6.48 Å. The real crystal's pattern can be another.", "Spin–orbit coupling is added to the collinear state by second variation. In r²SCAN the spin moments within atomic spheres are Fe ±3.72, I ±0.18, Br ±0.11 μB. This calculation leaves out the U, so its moments and gap differ from the ground state's. Without spin–orbit coupling, and on a rough k-mesh, the gap is about 1.1 eV.", "The spins lie in the plane at right angles to c. Along c they cost 3.72 meV per magnetic atom more, so K = −3.07 MJ/m³.", "In meV per magnetic atom, the energy along a less that along c is made of −3.69 from spin–orbit coupling in second variation and −0.02 from the dipolar fields between the atoms (without a sample's shape). Half the change in each element's spin–orbit energy is Cd −0.01, Fe −2.64, I −2.08, Br +1.14. That splits what two elements cause together equally between them, and would add up to the first part if second order were exact.", "Orbital moments are means over a site's atoms, projected on orthogonalised (Löwdin) atomic orbitals, in second variation, and positive where parallel to the atom's spin.", "The dipolar part is summed over the spin density of the run without spin–orbit coupling. It leaves out each atom's field on itself, taking an atom to be all the points that lie nearest to it.", "In its projected form, r²SCAN sees the spin density only along the direction that is being tested, so a tilt of the spins away from that direction has no exchange field.", "The finest k-mesh has 192 points, with a smearing of 0.05 eV. The directions are compared by their free energies at that smearing. The PAW data and the cutoff, of 561 eV, are the defaults of the DFT code."]}, "run_times": {"this_property": ["r²SCAN single point (11 atoms, 24 k-points, spin-polarised): 18 s on 4 vCPUs (Intel Xeon).", "NumPy and SciPy, dipolar sum over the spin density: 15 s on 4 vCPUs (Intel Xeon).", "r²SCAN single point with force-theorem magnetic anisotropy, continued from the converged state, 2 runs (11 atoms, 24 k-points, spin-polarised): 44 s and 1.9 min (192-point k-mesh for the non-self-consistent bands) on 4 vCPUs (Intel Xeon).", "Together these used 13 vCPU-minutes."]}}